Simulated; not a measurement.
{"formula": "La6GeSi2Br3", "space_group": "C2/m", "property": "optical response and colour of a metal", "method": {"name": "r²SCAN+rVV10", "program": "dft", "known_error": "In our tests on 21 metals, its reflectance near 633 nm missed the measured one by 4 percentage points in the median, but by 19 to 28 in copper, TiN and AuAl₂, and in an earlier test by 38 in VN."}, "notes": ["The spectrum is that of independent particles, without local fields or spin–orbit coupling. The free electrons' damping isn't calculated, but taken as 0.1 eV. The transitions between bands are smeared by 0.1 eV, and their lifetimes, which would smooth peaks and dips, are left out.", "A reflectance is a flat surface's at normal incidence, and the colour is that of its mirror reflection in daylight. They and ε are means over polarisations. The film is free-standing and has that mean ε, and the sunlight is AM1.5G. The sphere is far smaller than the wavelength, and a value for a range is a mean over photon energy.", "r²SCAN+rVV10 misplaces the f levels of La, so the transitions from or to them are unreliable.", "The lowest plasmon is taken as the first energy at which ε₁ rises through zero with an ε₂ under 2, or under 5 if that zero is sharp. The strongest peak of energy loss can lie far higher."], "values": {"unscreened_plasma_energy_of_free_electrons_eV": 3.4, "least_unscreened_plasma_energy_over_polarisations_eV": 2.85, "polarisation_of_plasmon_and_onset": "in the direction in which the crystal conducts best", "lowest_plasmon_eV": 1.11, "interband_onset_eV": null, "width_of_clear_window_above_plasmon_eV": 0.0, "reflectance_percent": {"450 nm": 35, "550 nm": 29, "633 nm": 29, "650 nm": 28}, "permittivity_at_633_nm": {"ε1": 6.0, "ε2": 6.6}, "interband_ε2": {"0.5 eV": 3.4, "0.75 eV": 6.5, "1 eV": 4.8, "1.25 eV": 5.1, "1.5 eV": 6.2, "2 eV": 6.7, "3 eV": 10, "5 eV": 4.3}, "colour_CIELAB": {"L*": 61, "a*": 2, "b*": -7, "C*": 7}, "sunlight_absorbed_by_an_opaque_piece_percent": 62, "daylight_through_a_10_nm_film_percent": 50, "width_of_hyperbolic_range_eV": 0.0, "absorption_of_a_small_sphere_in_water_um2_per_um3": {"400 to 700 nm": 14, "700 to 1350 nm": 13}, "mean_interband_ε2_from_800_to_2500_nm": 5.3}, "structure": {"cell": {"a": 19.276, "b": 4.387, "c": 8.85, "beta": 104.06}, "sites": [["La", "4i", 0.1611, 0, 0.1025], ["La", "4i", 0.1735, 0, 0.567], ["La", "4i", 0.4925, 0, 0.7644], ["Ge", "2a", 0, 0, 0], ["Si", "4i", 0.3334, 0, 0.6664], ["Br", "2c", 0, 0, 0.5], ["Br", "4i", 0.3339, 0, 0.1662]], "relaxed_in": "r²SCAN+rVV10", "starting_structure": "a calculated one from the Alexandria database"}, "ground_state": {"method": "r²SCAN+rVV10", "program": "dft", "energy_above_hull_meV_per_atom": 0, "magnetic_order": "none"}, "notes_on_the_results": {"notes": ["The free electrons' plasma energy is 3.40 eV (3.8 along b, 3.5 at 40° from a and 2.8 at 26° from c). The plasmon is given for light polarised in the direction in which the crystal conducts best. With the transitions between bands, the lowest plasmon lies at 1.11 eV, where that polarisation's ε₁ rises through zero and ε₂, with the free electrons' part, is 3.2. With such a loss a zero counts only if its width is under a fifth of its energy, and this one's width is 0.17 eV, which depends on the assumed damping.", "Up to 8 eV, the mean ε₂ of the transitions between bands has local peaks of 9.1 at 0.8 eV and 11 at 2.9 eV. For light polarised in the direction in which the crystal conducts best, the ε₂ of the transitions between bands is already over 1 at 0.3 eV, the lowest energy that is looked at, so no onset is given. It is over 1 at the plasmon, so no clear window, in which it would stay under 1, opens there.", "At 633 nm, depending on the polarisation, the reflectance runs from 26 to 34%, a contrast of 9 points by the unrounded values.", "Between 0.5 and 5 eV, a small sphere of it in water absorbs with its most prominent peak at 1.04 eV, where its cross-section for each volume is 30 μm² per μm³ and ε is −3.3 + 2.9i for the polarisation that absorbs most. By 5 eV that cross-section has risen further, to 54. The sphere's plasmon needs ε₁ near −3.5 and a small ε₂.", "From 3.41 eV to 4.59 eV, ε₁ is negative for one polarisation and positive for another, and that is the widest of several such stretches. But to count as hyperbolic it has to be larger in size than ε₂ in both, and no such range is 0.05 eV wide. Within that stretch it comes nearest at 3.99 eV, where ε is −1.3 + 5.7i at 35° from c and 1.2 + 5.3i along b."]}, "run_times": {"this_property": ["r²SCAN+rVV10 single point with independent-particle optics (12 atoms, 200 k-points, 100-point k-mesh for the optics, 226 bands, k·p interpolation between the k-points): 3.5 min on 16 vCPUs (Intel Xeon)."]}}